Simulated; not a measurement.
{"formula": "RhPd2Pt5", "space_group": "Fmmm", "property": "relaxed structure and formation energy", "method": {"name": "r²SCAN", "program": "dft", "known_error": "On alloys and other crystals with few anions or none in our tests, it missed measured formation enthalpies by 0.05 eV per atom and volumes by 1.5% on average. Its competing phases and elements may have used any of our builds. Put on one zero, their energies agreed within 0.13 meV per atom in nine of ten, but about one magnetic run in fifty ended in another state."}, "notes": ["A learned potential took the relaxation's first steps, and DFT finished it. No distortion of lower symmetry was looked for, except any that an order of spins or orbitals brings, so the crystal may be unstable against one.", "The values with spin–orbit coupling rest on a further run, with no atom moved and the spins started along c. All the others leave it out.", "The hull is built from a list of measured and predicted phases of these elements, in the same method. Most of those were relaxed by a learned potential and then loosely by DFT, which in a few left the potential's cell as it was.", "In our tests the cohesive energies of 22 transition metals missed by 0.4 eV per atom on average, and a compound carries its elements' errors in proportion.", "The states at the Fermi level are averaged over about 0.1 eV.", "A label such as Pt1 counts that element's sites, in the structure's order.", "The formation energy is relative to fcc Rh, fcc Pd (ferromagnetic in r²SCAN, unlike the real metal; the moments lower that metal by about 10 meV per Pd atom) and fcc Pt.", "Our list of phases has no other structure of this formula, so none was compared.", "The magnetic orders were compared without spin–orbit coupling, which is strong on Rh, and can change which is lowest.", "r²SCAN can give a metal moments that are too large, or that the real one lacks, and can choose the wrong order."], "caution": "Some of these results are doubtful; see the notes after them.", "structure": {"cell": {"a": 5.536, "b": 7.864, "c": 11.076}, "sites": [["Rh", "4a", 0, 0, 0], ["Pd", "8i", 0, 0, 0.2491], ["Pt", "4b", 0, 0, 0.5], ["Pt", "16j", 0.25, 0.25, 0.124]], "relaxed_in": "r²SCAN", "before_relaxation": {"source": "a calculated one from the Alexandria database", "space_group": "Fmmm", "cell": {"a": 5.566, "b": 7.904, "c": 11.19}, "sites": [["Rh", "4a", 0, 0, 0], ["Pd", "8i", 0, 0, 0.2488], ["Pt", "4b", 0, 0, 0.5], ["Pt", "16j", 0.25, 0.25, 0.1238]]}}, "values": {"formation_energy_eV_per_atom": -0.029, "energy_above_hull_meV_per_atom": 6, "cohesive_energy_eV_per_atom": 5.28, "band_gap_eV": 0.0, "states_at_fermi_level_per_eV_per_atom": 1.1, "unenhanced_sommerfeld_coefficient_mJ_per_K2_per_mol_of_atoms": 2.59, "density_g_per_cm3": 17.79, "volume_Å3_per_atom": 15.07, "magnetic_order": "ferromagnetic", "kind_of_order_is_decided_in_this_method": true, "net_moment_μB_per_formula_unit": 4.06, "formation_energy_with_spin_orbit_eV_per_atom": -0.032, "band_gap_with_spin_orbit_eV": 0.0, "states_at_fermi_level_with_spin_orbit_per_eV_per_atom": 1.29, "dimensions_of_bonding": 3, "is_polar": false, "nearest_neighbours_Å": {"Pt–Pt": 2.75, "Rh–Pd": 2.76, "Rh–Pt": 2.77}, "neighbours": {"Rh": "2 Pd at 2.76 Å and 10 Pt at 2.77 Å [cuboctahedron]", "Pd": "1 Rh at 2.76 Å, 2 Pd at 2.77 Å and 9 Pt (5 at 2.78 and 4 at 2.79 Å) [cuboctahedron]", "Pt1": "2 Rh at 2.77 Å, 8 Pt at 2.77 Å and 2 Pd at 2.78 Å [cuboctahedron]", "Pt2": "6 Pt (1 at 2.75, 4 at 2.77 and 1 at 2.79 Å), 2 Rh at 2.77 Å and 4 Pd (2 at 2.78 and 2 at 2.79 Å) [cuboctahedron]"}, "lowest_mixture_of_other_formulas": [{"formula": "RhPdPt6", "space_group": "P4/mmm", "share_of_atoms": 0.5, "formation_energy_eV_per_atom": -0.033, "structure_is_from": "Alexandria"}, {"formula": "PdPt", "space_group": "R-3m", "share_of_atoms": 0.375, "formation_energy_eV_per_atom": -0.04, "structure_is_from": "the Materials Project"}, {"formula": "RhPt", "space_group": "I4_1/amd", "share_of_atoms": 0.125, "formation_energy_eV_per_atom": -0.029, "structure_is_from": "Alexandria"}], "energy_above_that_mixture_meV_per_atom": 6}, "notes_on_the_results": {"notes": ["Spin–orbit coupling's change in the states at the Fermi level is so large that it may come from a sharp peak in the density of states, and is then unreliable."]}, "run_times": {"relaxation_and_ground_state": ["The learned potential PET-MAD, first guess at the structure, which DFT may not use (8 atoms): 12 s on 4 vCPUs (AMD EPYC).", "r²SCAN single point, 9 runs (8 atoms): from 8 s (64 k-points, spin-polarised) to 27 s (320 k-points, spin-polarised, light settings) on 4 vCPUs (AMD EPYC), summing to 2.7 min.", "r²SCAN single point, 19 runs (spin-polarised): from 10 s (16 atoms, 180 k-points, light settings) to 35 s (16 atoms, 400 k-points) on 16 vCPUs, summing to 6.7 min.", "r²SCAN relaxation, 3 runs (spin-polarised, 4 steps): from 16 s (8 atoms, 360 k-points) to 21 s (16 atoms, 180 k-points) on 16 vCPUs (AMD EPYC), summing to 57 s.", "r²SCAN single point, 5 runs (16 atoms, 160 k-points, spin-polarised, light settings): 41 to 66 s each on 16 vCPUs (AMD EPYC), summing to 4.6 min.", "r²SCAN single point with band energies (8 atoms, 800 k-points, bands at 304 k-points, spin-polarised): 41 s on 16 vCPUs (AMD EPYC).", "r²SCAN single point with density of states (8 atoms, 189 k-points, 1,512-point k-mesh for the density of states, spin-polarised): 18 s on 16 vCPUs (AMD EPYC).", "r²SCAN+SOC single point with density of states (8 atoms, 189 k-points, 1,512-point k-mesh for the density of states): 48 s on 16 vCPUs (AMD EPYC).", "Together these used 3.9 vCPU-hours."]}}